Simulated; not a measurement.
{"formula": "Y4RuIr", "space_group": "P2_1/c", "property": "optical response and colour of a metal", "method": {"name": "r²SCAN", "program": "dft", "known_error": "In our tests on 21 metals, its reflectance near 633 nm missed the measured one by 4 percentage points in the median, but by 19 to 28 in copper, TiN and AuAl₂, and in an earlier test by 38 in VN."}, "notes": ["The spectrum is that of independent particles, without local fields or spin–orbit coupling. The free electrons' damping isn't calculated, but taken as 0.1 eV. The transitions between bands are smeared by 0.1 eV, and their lifetimes, which would smooth peaks and dips, are left out.", "A reflectance is a flat surface's at normal incidence, and the colour is that of its mirror reflection in daylight. They and ε are means over polarisations. The film is free-standing and has that mean ε, and the sunlight is AM1.5G. The sphere is far smaller than the wavelength, and a value for a range is a mean over photon energy.", "The lowest plasmon is taken as the first energy at which ε₁ rises through zero with an ε₂ under 2, or under 5 if that zero is sharp. The strongest peak of energy loss can lie far higher. Over 8 eV ε₁ often grazes zero, so the plasmon can be many eV wide, and another zero could have counted. Its energy hasn't been tested against measurement."], "caution": "The crystal's structure or ground state is in some doubt; see the notes after the results.", "values": {"unscreened_plasma_energy_of_free_electrons_eV": 2.37, "polarisation_of_plasmon_and_onset": "none, as they are those of the mean ε", "lowest_plasmon_eV": 12.76, "interband_onset_eV": null, "reflectance_percent": {"450 nm": 48, "550 nm": 50, "633 nm": 53, "650 nm": 53}, "permittivity_at_633_nm": {"ε1": 0.87, "ε2": 20}, "interband_ε2": {"0.5 eV": 37, "0.75 eV": 38, "1 eV": 35, "1.25 eV": 30, "1.5 eV": 23, "2 eV": 19, "3 eV": 13, "5 eV": 8.1}, "colour_CIELAB": {"L*": 76, "a*": 2, "b*": 2, "C*": 3}, "sunlight_absorbed_by_an_opaque_piece_percent": 46, "daylight_through_a_10_nm_film_percent": 27, "width_of_hyperbolic_range_eV": 0.0, "absorption_of_a_small_sphere_in_water_um2_per_um3": {"400 to 700 nm": 16, "700 to 1350 nm": 5.2}, "mean_interband_ε2_from_800_to_2500_nm": 34}, "structure": {"cell": {"a": 6.813, "b": 6.811, "c": 6.811, "beta": 90.45}, "sites": [["Y", "4e", 0.1635, 0.1658, 0.6674], ["Y", "4e", 0.3323, 0.6651, 0.6638], ["Ru", "2a", 0, 0, 0], ["Ir", "2d", 0.5, 0, 0.5]], "relaxed_in": "r²SCAN", "starting_structure": "a calculated one from the Alexandria database"}, "ground_state": {"method": "r²SCAN", "program": "dft", "energy_above_hull_meV_per_atom": 60, "magnetic_order": "none"}, "notes_on_the_results": {"notes": ["The mean ε₁ first rises through zero at 0.34 eV, but with an ε₂ of 45 that is too damped to count as a plasmon. The lowest zero that is sharp, or has little loss, is the plasmon at 12.76 eV.", "Up to 8 eV, the mean ε₂ of the transitions between bands has a local peak of 43 at 0.6 eV. It is already over 1 at 0.3 eV, the lowest energy that is looked at, so no onset is given. A clear window, in which it stays under 1 just above the plasmon, is looked for only where the plasmon lies under 5 eV.", "At 633 nm, by axis, ε is −0.69 + 21i at 31° from a, 1.2 + 20i along b and 2.1 + 19i at 32° from c. Depending on the polarisation, the reflectance runs from 51 to 55%, a contrast of 4 points.", "The absorption of a small sphere of it in water has no strong, clear peak between 0.5 and 5 eV, but rises to 63 μm² per μm³ by 5 eV. The sphere's plasmon needs ε₁ near −3.5 and a small ε₂.", "From 1.89 eV to 2.51 eV, ε₁ is negative for one polarisation and positive for another, and that is the widest of several such stretches. But to count as hyperbolic it has to be larger in size than ε₂ in both, and no such range is 0.05 eV wide. Within that stretch it comes nearest at 2.29 eV, where ε is −1.9 + 15i at 41° from c and 2.0 + 15i at 41° from a.", "The remaining notes are on the crystal's structure and ground state.", "Another structure of this formula, one from Alexandria in space group C2/c, lies 50 meV per atom below the crystal."]}, "run_times": {"this_property": ["r²SCAN single point with independent-particle optics (12 atoms, 200 k-points, 100-point k-mesh for the optics, 225 bands, k·p interpolation between the k-points): 79 s on 16 vCPUs (Intel Xeon)."]}}